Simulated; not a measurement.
{"formula": "InUBr5", "space_group": "C2/c", "property": "magnetic ground state among collinear orders", "method": {"name": "r²SCAN+U (U = 1 eV on uranium)", "program": "dft", "known_error": "On oxides and halides of Ce and uranium we have tested it on only two measured magnets, which are too few to give its error."}, "notes": ["The moments are spins alone, and a site's is that within a sphere whose radius is about 0.4 of its atom's shortest bond.", "A label such as Br2 counts that element's sites, in the structure's order.", "The values with spin–orbit coupling rest on a further run, with no atom moved and the spins started along c. All the others leave it out. A small change in an actinide's spin doesn't show that the coupling matters little.", "The moments on uranium are the spins alone, without the orbital moment, which opposes the spin and is usually as large or larger. The real moments on uranium, and their order, may be quite different, or they may vanish.", "In our tests on UO₂, CeO₂ and CeF₃, the gap in r²SCAN+U was about 1 to 3 eV too narrow (against the measured gaps in Chen and Kaltsoyannis, J. Phys. Chem. C 126, 11426, 2022; Lukens et al., Chemical Science, 2023; and Itoh et al., Journal of Luminescence, 2009).", "With spin–orbit coupling a gap in r²SCAN+U is usually too narrow, so it needn't be nearer the real one than the gap without."], "caution": "Some of these results are doubtful; see the notes after them.", "structure": {"cell": {"a": 12.489, "b": 8.604, "c": 11.266, "beta": 113.59}, "sites": [["In", "4e", 0, 0.4765, 0.25], ["U", "4a", 0, 0, 0], ["Br", "4e", 0, 0.0827, 0.25], ["Br", "8f", 0.0882, 0.295, 1.0019], ["Br", "8f", 0.2196, 0.1169, 0.6261]], "relaxed_in": "r²SCAN+U (U = 1 eV on uranium)", "starting_structure": "a calculated one from the Alexandria database"}, "values": {"magnetic_order": "antiferromagnetic", "kind_of_order_is_decided_in_this_method": false, "net_moment_μB_per_formula_unit": 0.0, "site_moments_μB": {"U": [1.96, -1.96], "Br2": [0.03, -0.03], "Br3": [0.04, -0.04]}, "with_spin_orbit": {"sizes_of_spin_moments_μB": {"U": 1.82}}, "without_it_on_the_same_k_points": {"sizes_of_spin_moments_μB": {"U": 1.96}}, "list_of_orders": [{"order": "the ground state's order (spins opposed in all of the U–U pairs at 5.63 Å and none at 7.58 Å)", "energy_meV_per_magnetic_atom": -0.4}, {"order": "spins opposed in all of the U–U pairs at 5.63 Å and all at 7.58 Å", "energy_meV_per_magnetic_atom": -0.3}, {"order": "spins opposed in half of the U–U pairs at 5.63 Å and all at 7.58 Å", "energy_meV_per_magnetic_atom": -0.3}, {"order": "spins opposed in half of the U–U pairs at 5.63 Å and none at 7.58 Å", "energy_meV_per_magnetic_atom": -0.2}, {"order": "parallel spins", "energy_meV_per_magnetic_atom": 0}]}, "ground_state": {"method": "r²SCAN+U", "program": "dft", "energy_above_hull_meV_per_atom": 102}, "notes_on_the_results": {"notes": ["By their coarse meshes of k-points, the list's energies can be several meV off.", "The lowest orders that were compared lie within 1 meV per magnetic atom of each other, so in this method the crystal would order only below about 10 K, if at all, unless other pairs of spins couple more strongly.", "The magnetic order is undecided, since the lowest states are too close to rank with confidence. One of them has a net moment of 2.0 μB per formula unit, and the values are for another. Spins are opposed in all of the U–U pairs at 5.63 Å and in none at 7.58 Å. The spins form alternating (001) layers, 5.2 Å apart. The pairs that Br bridges at over 140° are U–Br–U at 5.63 Å (152°), all opposed.", "This is the lowest state found from eight collinear starts. The list's distances and energies, per U, are from rougher runs with fewer k-points, on the structure relaxed from parallel spins. With the full k-points, and relaxed only where that promised a gain, this state lies 0.3 meV per U below parallel spins. Relaxing this order promised next to no gain, so its structure is the one to which the parallel start relaxed. The gap depends on the order: in r²SCAN+U and on the same k-points, another state, with a net moment of 2.0 μB per formula unit, has a gap that is 0.12 eV narrower. The list leaves out further states, from −0.2 up.", "The electrons with a U may settle in several states, and this is the lowest that a search found in this cell."]}}